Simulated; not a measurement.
{"formula": "C2H2CdIN3S", "space_group": "Pbcn", "property": "effective masses", "method": {"name": "r²SCAN+rVV10 without spin–orbit coupling or phonons, as the bare bands' conductivity masses, averaged over each edge's carriers at 300 K", "program": "The DFT code and BoltzTraP2 26.3.1"}, "notes": ["The layers lie in the ab plane.", "A carrier's mass is the harmonic mean over directions.", "The distance to the next band is the least at one k-point, among the states within 0.1 eV of the edge.", "Spin–orbit coupling on its heavy atoms can change the masses markedly.", "Coordinates of k are in the reciprocal axes of the conventional cell.", "The remaining notes are on the crystal's structure and ground state.", "The gap in r²SCAN+rVV10 is typically 20 to 30% too narrow, by our tests."], "caution": "Some of these results are doubtful; see the notes after them.", "structure": {"cell": {"a": 10.973, "b": 8.273, "c": 14.351}, "sites": [["Cd", "8d", 0.1806, 0.1917, 0.172], ["C", "8d", 0.0887, 0.004, 0.8508], ["C", "8d", 0.1219, 0.2626, 0.8382], ["N", "8d", 0.0627, 0.1508, 0.8894], ["N", "8d", 0.161, 0.0282, 0.778], ["N", "8d", 0.1814, 0.1912, 0.7705], ["H", "8d", 0.0144, 0.1693, 0.9496], ["H", "8d", 0.1206, 0.3908, 0.852], ["S", "8d", 0.0399, 0.1829, 0.3868], ["I", "8d", 0.1755, 0.4949, 0.0556]], "relaxed_in": "r²SCAN+rVV10", "starting_structure": "a measured one from the Crystallography Open Database"}, "values": {"electron_mass_mₑ": 4.5, "electron_masses_by_direction_mₑ": {"along a": 3.2, "along b": 4.9, "along c": 6.5}, "electron_mass_within_layers_mₑ": 3.9, "electron_density_of_states_mass_mₑ": 6.3, "effective_density_of_conduction_states_at_300_K_per_cm3": 4e+20, "conduction_bottom_at": "Γ", "distance_to_the_next_conduction_band_eV": 0.0, "hole_mass_mₑ": 11, "hole_masses_by_direction_mₑ": {"along c": 4.8, "along b": 21, "along a": 40}, "hole_mass_within_layers_mₑ": 28, "hole_density_of_states_mass_mₑ": 12, "effective_density_of_valence_states_at_300_K_per_cm3": 1.1e+21, "valence_top_at": "near k = (0.39, 0, 0)", "distance_to_the_next_valence_band_eV": 0.0}, "ground_state": {"method": "r²SCAN+rVV10", "program": "dft", "energy_above_hull_meV_per_atom": 180, "magnetic_order": "none"}, "notes_on_the_results": {"notes": ["The conduction band comes within 0.02 eV of its bottom at a point near k = (0.39, 0, 0) too.", "HSE06 puts the valence top at zone-boundary point k = (0.5, 0, 0), so the holes' masses may differ from these.", "With spin–orbit coupling the conduction bottom is at a point near k = (0.38, 0, 0), so the electrons' masses may differ from these."], "on_the_method": {"known_error": "We have no test on bands as narrow as its electrons' and holes', whose masses depend strongly on the functional, and whose real carriers often hop as small polarons."}}, "run_times": {"this_property": ["r²SCAN+rVV10 single point with band energies, 6 runs (80 atoms, 12 k-points): from 23 s (bands at 16 k-points) to 7.6 min (bands at 320 k-points) on 16 vCPUs (Intel Xeon), summing to 24 min.", "BoltzTraP2, band interpolation and Boltzmann transport (80 atoms, 24 bands, 295 irreducible k-points): 4 s on 4 vCPUs (AMD EPYC).", "Together these used 6.4 vCPU-hours."]}}